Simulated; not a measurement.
{"formula": "C9H21P", "space_group": "P-1", "property": "point defect", "of": {"defect": "N on C's site", "site": ["C", "2i", 0.2216, 0.3258, 0.4367]}, "method": {"name": "r²SCAN+rVV10 supercell at one k-point, searched from several starting structures in PBEsol, corrected for its size, and set against HSE06's band edges", "program": "VASP 6.6.1, with our DFT code for the band edges and the permittivity, and pydefect 0.10.1 for the correction"}, "notes": ["The remaining notes are on the crystal's structure and ground state.", "In a crystal of molecules, the gap in r²SCAN+rVV10 was typically 35 to 45% narrower than by G₀W₀ in our tests."], "caution": "Some of these results are doubtful; see the notes after them.", "values": {"host_band_gap_eV": 5.62, "stable_charges": [1, 0, -1], "transition_levels": [{"charges": "+1/0", "above_valence_band_eV": 2.26, "below_conduction_band_eV": 3.36}, {"charges": "0/-1", "above_valence_band_eV": 2.99, "below_conduction_band_eV": 2.63}], "formation_energy_with_fermi_level_at_valence_band_top_eV": {"+1": -0.19, "0": 2.06, "-1": 5.05}, "formation_energy_with_fermi_level_in_mid_gap_eV": 2.06, "growth_for_these_energies": {"chemical_potentials_from_elements_at_0_K_eV": {"N": -1.03, "C": 0.0}, "in_equilibrium_with": ["the phases into which the crystal would decompose, in its place", "elemental C", "N₂ gas at 1000 K and 1 bar", "solid CH₄ from the Materials Project"]}, "unpaired_electrons": {"+1": 0, "0": 1, "-1": 0}, "capture_of_a_carrier": {"charge_before": -1, "captures": "hole", "zero_phonon_line_eV": 2.99, "relaxation_energy_eV": 1.07, "mean_phonon_energy_meV": null, "huang_rhys_factor": null, "classical_barrier_to_nonradiative_capture_eV": null, "emission_peak_if_radiative_eV": 1.92, "emission_width_at_300_K_eV": 0.67}}, "structure": {"cell": {"a": 5.468, "b": 7.825, "c": 11.693, "alpha": 95.89, "beta": 94.71, "gamma": 93.36}, "sites": [["C", "2i", 0.0079, 0.0949, 0.2414], ["C", "2i", 0.0288, 0.5384, 0.7519], ["C", "2i", 0.2216, 0.3258, 0.4367], ["C", "2i", 0.2255, 0.3823, 0.9109], ["C", "2i", 0.2385, 0.5419, 0.8469], ["C", "2i", 0.2491, 0.1015, 0.1844], ["C", "2i", 0.2559, 0.1855, 0.517], ["C", "2i", 0.2821, 0.9336, 0.1106], ["C", "2i", 0.4727, 0.2291, 0.6078], ["H", "2i", -0.0003, -0.0153, 0.2921], ["H", "2i", 0.0269, 0.4191, 0.6936], ["H", "2i", 0.0557, 0.3728, 0.9535], ["H", "2i", 0.0864, 0.1637, 0.559], ["H", "2i", 0.1484, 0.9298, 0.8245], ["H", "2i", 0.1494, 0.4636, 0.2112], ["H", "2i", 0.1392, 0.9101, 0.0386], ["H", "2i", 0.2057, 0.4498, 0.4879], ["H", "2i", 0.2356, 0.6579, 0.9078], ["H", "2i", 0.228, 0.2658, 0.8509], ["H", "2i", 0.2549, 0.2079, 0.1305], ["H", "2i", 0.2826, 0.0634, 0.4665], ["H", "2i", 0.2698, 0.8238, 0.161], ["H", "2i", 0.3798, 0.3826, 0.9764], ["H", "2i", 0.3843, 0.3419, 0.389], ["H", "2i", 0.4041, 0.129, 0.2505], ["H", "2i", 0.4146, 0.5532, 0.8088], ["H", "2i", 0.3564, 0.7546, 0.4335], ["H", "2i", 0.4604, 0.9352, 0.0749], ["H", "2i", 0.4501, 0.3495, 0.661], ["H", "2i", 0.4913, 0.1272, 0.6645], ["P", "2i", 0.0636, 0.7163, 0.6607]], "relaxed_in": "r²SCAN+rVV10", "starting_structure": "a measured one from the Crystallography Open Database"}, "ground_state": {"method": "r²SCAN+rVV10", "program": "our DFT code", "energy_above_hull_meV_per_atom": 45, "magnetic_order": "none"}, "notes_on_the_results": {"notes": ["Charges from +1 to −1 were calculated, in a supercell of 124 atoms whose images lie 9.3 Å apart. There, at one mean-value k-point, away from Γ, VASP relaxed 13 defect structures with PBEsol, and then, with r²SCAN+rVV10, the best at each charge that the defect held. A relaxation stops, often at its first step in the second functional, once it is predicted to gain under 4 meV more in the first or 8 meV in the second, and that gain is counted. One that runs out of steps may have up to 50 meV left. The size correction (after Kumagai and Oba) uses a static permittivity of 2.5 to 2.7 by axis. Of three sites it is on the one that is lowest at a charge of +1, by 0.65 and 0.93 eV in PBEsol. Its other charges were started only there, and on another site its levels may differ. Of the nine sites that C has, only three were calculated.", "Aligned by the mean electrostatic potential, HSE06's valence-band top lies 0.46 eV below r²SCAN+rVV10's, and its conduction-band bottom 0.41 eV above r²SCAN+rVV10's, whose gap is 4.75 eV with the supercell's settings. Unless it is said below, a deep level stays put while those edges move, so its depth changes by that edge's shift.", "At a charge of +1, it has 2 H at 1.04 Å, where C had 2 H at 1.10 Å, and lies 0.3 Å off the site. At a charge of 0, with one unpaired electron and 70% of the atoms' spin on one P, it has 2 H at 1.02 Å, where C had 2 H at 1.10 Å, and lies 0.7 Å off the site, and 3 H atoms have moved 0.6 to 0.8 Å off their sites. At a charge of −1, it has 1 H at 1.03 Å, where C had 2 H at 1.10 Å (of which 1 H is now 2.25 Å away), and lies 0.9 Å off the site, and 2 H atoms have moved 2.3 to 2.7 Å off their sites.", "By these energies the crystal can't form from H₂ at 1000 K and 1 bar (−0.71 eV for H), so, of the growths that its competing phases allow, the one that needs the least of that gas is taken, whether or not it is the best. These energies put the crystal 45 meV per atom above its competing phases of other formulas, so it is taken as level with them, which narrows the chemical potentials' range or fixes them.", "At a charge of −1 the defect can capture a hole from the valence-band top, which frees 2.99 eV. The atoms then rearrange, by 10.1 amu^½ Å in mass-weighted distance, and give 1.07 eV to phonons, so the emission peaks at 1.92 eV. An atom moves by 1.5 Å or more, so that distance is too long if a like site lies nearer. By the forces that set off that motion, the phonons' mean energy is 63 meV, and so the Huang–Rhys factor is 17. That makes the band 0.61 eV wide at half its height in the cold, and 0.67 eV at 300 K. The two states' parabolas cross 0.86 eV up, which is the classical barrier to capture without light. Any error in HSE06's gap passes into these energies. One pair of parabolas doesn't describe so long a move, so the phonons' energy, the Huang–Rhys factor and the barrier can't be trusted. The hole is taken from its band's edge, though by this method it first traps itself in this crystal, by 0.42 eV, which would lower the zero-phonon line by as much. In our tests in GaN, this method's emission peaks were 0.15 to 0.9 eV too low.", "At a charge of +1 and −1 at least one starting structure didn't settle, or rearranged the whole cell, and is left out.", "With the Fermi level less than 0.19 eV above the valence-band top, or less than 0.56 eV below the conduction-band bottom, its energy is below zero, so it would form until it had pushed the Fermi level back.", "Only the nearest neighbours are listed, so longer bonds may be left out. HSE06 often makes so wide a gap too narrow, by a few tenths of an eV or, in the widest, by over 2 eV, so levels may lie further from one edge or both than is given, and one just inside the true gap may be missed. The edges' error also passes into the formation energies of charged states, and of those with a shallow or localised carrier.", "The remaining notes are on the crystal's structure and ground state.", "Its volume ends 7% smaller than in the measured structure from which it began. The calculation leaves out thermal and zero-point expansion."], "on_the_method": {"known_error": "Twenty donors' levels were 0.15 eV from measured ones on average, but the seven deeper than 0.1 eV were 0.4 off and the worst 1.4; formation energies were 0.5 eV off for Schottky and Frenkel pairs, nearly all in halides, and a like calculation of neutral oxygen vacancies was 0.8 eV off."}}, "run_times": {"this_property": ["Our DFT code, r²SCAN single point, 2 runs (62 atoms): 4 s (20 k-points) and 12 s (80 k-points) on 16 vCPUs (AMD EPYC).", "Our DFT code, r²SCAN single point with band energies, 4 runs (62 atoms): from 7 s (50 k-points, bands at 4 k-points) to 16 s (20 k-points, bands at 107 k-points) on 16 vCPUs (AMD EPYC), summing to 45 s.", "Our DFT code, HSE06 single point with band energies (62 atoms, 12 k-points, bands at 3 k-points): 3.7 min on 16 vCPUs (Intel Xeon).", "Our DFT code, r²SCAN DFPT Γ-point phonons, permittivity and Born charges with their ground state (62 atoms, 20 k-points, further k-points of its own for the field's response): 2.5 min on 16 vCPUs (Intel Xeon).", "pydefect, finite-size charge corrections, 14 runs: 2 to 3 s each on 4 vCPUs (AMD EPYC), summing to 37 s.", "Its runs, timed or not, include those on the perfect crystal, and any on an element, but not those behind its hull of competing phases."]}}